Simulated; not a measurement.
{"formula": "EuIn2As2", "space_group": "P6_3/mmc", "property": "relaxed structure and ground state", "method": {"name": "PBE", "program": "dft", "in_general": "The crystal is relaxed with density functional theory in a plane-wave PAW code, using PBE, a GGA functional, with spin. DFT starts from a learned potential's guess (PET-MAD or PET-OMat) where that lies near the starting structure, and from the starting structure too where the guess goes far. A few collinear magnetic orders are tried wherever a moment survives, and the relaxation keeps the starting symmetry unless such an order lowers it. All this is at 0 K, for perfectly ordered crystals, without zero-point energy, spin–orbit coupling, a Hubbard U or long-range dispersion forces."}, "caution": "Some of these results are doubtful; see the notes after them.", "structure": {"cell": {"a": 4.282, "c": 17.959}, "sites": [["Eu", "2a", 0, 0, 0], ["In", "4f", "1/3", "2/3", 0.171], ["As", "4f", "1/3", "2/3", 0.6039]], "relaxed_in": "PBE", "starting_structure": "a measured one from the Crystallography Open Database", "before_relaxation": {"space_group": "P6_3/mmc", "cell": {"a": 4.207, "c": 17.889}, "sites": [["Eu", "2a", 0, 0, 0], ["In", "4f", "1/3", "2/3", 0.1727], ["As", "4f", "1/3", "2/3", 0.6075]]}}, "values": {"volume_Å3_per_atom": 28.52, "density_g_per_cm3": 6.19, "formation_energy_eV_per_atom": -0.623, "band_gap_eV": 0.0, "magnetic_order": "ferromagnetic", "net_spin_moment_μB_per_formula_unit": 6.99, "largest_atomic_spin_moment_μB": 6.8}, "measured": ["Measured at 90 K: a = 4.207 Å and c = 17.889 Å (Goforth et al., Inorganic Chemistry, 2008; COD 4306483). The relaxed volume is 4.0% larger. In the measured cell, the relaxed fractional coordinates put every atom within 0.07 Å of its measured place."], "notes_on_the_results": {"notes": ["Relaxed EuIn₂As₂: space group P6_3/mmc, 10 atoms in the primitive cell, 28.52 Å³ per atom, 6.19 g/cm³", "Neighbours: Eu has 6 As at 3.10 Å [EuAs₆ octahedron]. In has 3 As at 2.75 Å and 1 In at 2.84 Å [InAs₃, with angles of 102°]. As has 3 In at 2.75 Å and 3 Eu at 3.10 Å. The shortest Eu–In distance is 3.94 Å.", "Formation energy: −0.623 eV per atom, from bcc Eu (space group Im-3m, antiferromagnetic in PBE), tetragonal In (space group I4/mmm) and grey As (space group R-3m).", "Magnetism: undecided, since the lowest states are too close to rank with confidence. One has opposed spins and no net moment, and the results here are for another, which is ferromagnetic, with a net moment of 6.99 μB per formula unit (μ₀M = 0.571 T). The moments within atomic spheres, whose radii are about 0.4 of each atom's shortest bond and so grow with it, are Eu 6.80 μB.", "This is the lowest state found from eight collinear starts. On the structure relaxed from parallel spins, rougher runs with fewer k-points give the states these energies in meV per Eu, by the share of Eu–Eu pairs that are opposed: parallel, 0; none at 4.28 Å and half at 8.98 Å, +2.0; none at 4.28 Å and all at 8.98 Å, +3.1; 2/3 at 4.28 Å and none at 8.98 Å, +11.1. With the full k-points, and relaxed only where that promised a gain, the best other state of short period lies 3.1 meV per Eu higher. An order that turns over less often, as with two layers up and two down, or unevenly, as with one spin in four, lies closer to parallel spins, at +2.0 meV per Eu with the full k-points, but isn't counted as the best other state. The list leaves out further states, from +11.3 up.", "Band gap (PBE): none, as the valence and conduction bands overlap, by at least 0.46 eV. The density of states at the Fermi level, averaged over about 0.1 eV, is 0.11 per eV per atom. Its spin polarisation is 80%, in favour of the majority spin. But PBE puts europium's filled 4f states too high, which often closes a gap, and makes what is said of the two spins unreliable. The electrons here nearly fill whole bands, so the real crystal may well be a semiconductor."], "on_the_method": {"caveats": ["The density of states at the Fermi level, averaged over about 0.1 eV, is 0.11 per eV per atom. Its spin polarisation is 80%, in favour of the majority spin. But PBE puts europium's filled 4f states too high, which often closes a gap, and makes what is said of the two spins unreliable."]}}, "run_times": {"this_calculation": ["PBE single point, 9 runs (spin-polarised): from 18 s (10 atoms, 54 k-points) to 2.2 min (10 atoms, 576 k-points) on 4 vCPUs (Intel Xeon), summing to 11 min.", "PBE single point, 4 runs (spin-polarised): from 17 s to 88 s (both of those: 40 atoms, 32 k-points, light settings) on 16 vCPUs, summing to 3.3 min.", "PBE relaxation (10 atoms, 243 k-points, spin-polarised, 6 steps): 11 s on 16 vCPUs (AMD EPYC).", "PBE single point with band energies, 4 runs (10 atoms, 576 k-points, spin-polarised): from 10 s (bands at 24 k-points) to 23 s (bands at 245 k-points) on 16 vCPUs (AMD EPYC), summing to 57 s.", "Together these used 1.9 vCPU-hours."]}}